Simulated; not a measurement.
{"formula": "Sr2Pd3AsP2", "space_group": "Immm", "property": "electric field gradients and quadrupole couplings", "method": {"name": "r²SCAN", "program": "dft", "known_error": "In our tests on 74 crystals, 83 quadrupole couplings of various elements lay typically 10% from the measured ones, and within 25% four times in five, though small ones can be far off."}, "notes": ["The gradients are for atoms at rest. Vzz is the tensor's principal value of largest size. A coupling is the size of eQVzz/h, for the isotope's tabulated quadrupole moment Q (Stone, IAEA, INDC(NDS)-0833, 2021). A site's number counts its element's sites in the structure's order."], "values": {"sites": {"Sr1": {"Vzz_1e21_V_per_m2": 2.33, "asymmetry": 0.22, "isotope": "87Sr", "quadrupole_coupling_size_MHz": 17.2, "highest_NQR_line_MHz": 2.85}, "Sr2": {"Vzz_1e21_V_per_m2": 0.87, "asymmetry": 0.04, "isotope": "87Sr", "quadrupole_coupling_size_MHz": 6.43, "highest_NQR_line_MHz": 1.07}, "Pd1": {"Vzz_1e21_V_per_m2": null}, "Pd2": {"Vzz_1e21_V_per_m2": null}, "Pd3": {"Vzz_1e21_V_per_m2": null}, "Pd4": {"Vzz_1e21_V_per_m2": null}, "As": {"Vzz_1e21_V_per_m2": 6.0, "asymmetry": 0.03, "Vzz_axis": "along c (towards a neighbouring Pd)", "isotope": "75As", "quadrupole_coupling_size_MHz": 45.1, "highest_NQR_line_MHz": 22.6}, "P1": {"Vzz_1e21_V_per_m2": 5.01, "asymmetry": 0.35}, "P2": {"Vzz_1e21_V_per_m2": 6.98, "asymmetry": 0.42}}}, "structure": {"cell": {"a": 4.238, "b": 4.283, "c": 34.831}, "sites": [["Sr", "4i", 0, 0, 0.1792], ["Sr", "4j", 0.5, 0, 0.0746], ["Pd", "2a", 0, 0, 0], ["Pd", "2c", 0.5, 0.5, 0], ["Pd", "4j", 0.5, 0, 0.251], ["Pd", "4j", 0.5, 0, 0.3856], ["As", "4j", 0.5, 0, 0.4577], ["P", "4i", 0, 0, 0.2877], ["P", "4i", 0, 0, 0.3525]], "relaxed_in": "r²SCAN", "starting_structure": "a calculated one, made by putting other elements into a structure from the Materials Project or the Crystallography Open Database and relaxing it with the learned potential PET-OMat"}, "ground_state": {"method": "r²SCAN", "program": "dft", "energy_above_hull_meV_per_atom": 2, "magnetic_order": "none"}, "notes_on_the_results": {"notes": ["In 10²¹ V/m², Vzz comes out as +6.56 (asymmetry 0.45) at Pd1, +6.29 (asymmetry 0.41) at Pd2, +2.22 (asymmetry 0.65) at Pd3 and +16.0 (asymmetry 0.14) at Pd4. That isn't given as a value, since it's what is left of large parts that cancel, on which our codes have disagreed.", "By Löwdin's projections, As's p orbital along the axis of Vzz holds 1.16 electrons, and the two across it 1.28 each on average. These counts move charge from anions to cations, so they compare only between sites with like neighbours, and to about 0.03 electron. In our tests an imbalance of under 0.2 electron followed the gradient poorly.", "At Sr1, Sr2, P1 and P2, a coarser mesh of k-points may change the gradient by up to a quarter, or by 0.04 × 10²¹ V/m² where it is small."]}, "run_times": {"this_property": ["r²SCAN single point with electric field gradients, 2 runs (16 atoms): 15 s (256 k-points) and 33 s (675 k-points) on 16 vCPUs (AMD EPYC).", "r²SCAN single point (16 atoms, 256 k-points): 25 s on 16 vCPUs (AMD EPYC).", "Together these used 19 vCPU-minutes."]}}